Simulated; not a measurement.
{"material": "amorphous SiO₂/largely crystalline HfO₂ with an oxide layer of 75% Tb and 25% Ca", "family": "dipole layers between amorphous silica and largely crystalline hafnia", "design": {"dopant": "Tb", "codopant": "Ca", "share": 25}, "added_cations_1e14_per_cm2": {"Ca": 1.81, "Tb": 5.44}, "method": "Learned potentials made this structure. NEP89 quenched the two films, and PET-MAD relaxed them, and then, with every mass set to 25 u, melted the middle of the stack at 5000 K, held it at 3200 K for 4.5 ps, cooled it to 1400 K in 9 ps and then to 100 K, and relaxed it. r²SCAN in our DFT code at 500 eV (PAW, Γ point, dipole correction) then relaxed it for up to 12 steps, towards 0.12 eV/Å. Atoms tagged 0 stayed where the potentials put them, and those tagged 2 moved as one body. The undoped stacks' and crystalline oxides' values were calculated beforehand in our DFT code, with the same PAW files. A threshold shift is the vacuum step of a blank, which is the same stack with a layer of HfO₂, less this stack's. The learned potential is poor for open 4f shells, so it melted Y in place of Tb, and only the DFT relaxation tells the two apart. There Tb is trivalent, with its 4f electrons held in the core, so their levels are left out of the gap.", "check_against_measurements": "This method missed its check: for six elements, differences between mean shifts were 0.32 V off, where 0.25 was allowed and predicting no change gives 0.44. That supports a large change's direction, and not its size. The other quantities are unchecked. No measured shift was compared for Ca. No measured shift was compared for Tb.", "limits": "There is no silicon channel, gate metal or fixed charge, and the layer was put at the interface by hand. The potentials have no explicit long-range electrostatics. PET-MAD's energies favour large dipoles more than r²SCAN's do, so it probably exaggerates differences between layers. The slab's free faces can set its gap. The melt's height is fixed by an assumed volume for each oxide, which the added thickness mostly repeats.", "note": "This is one small glass. Its step scatters from glass to glass by 0.6 to 1.2 V, depending on the layer, so only the mean of many is a prediction. A state's shares are as our DFT code divides it among the atoms, and another division would give other shares.", "caution": "Some of these results are doubtful; see the notes after them.", "zero_of_the_shifts": "The blank only adds HfO₂ to HfO₂, which should shift nothing, yet its vacuum step lies 0.26 ± 0.05 V from that of the stack with no layer, for an unknown cause. So the zero of these shifts is unsure by about that much, and those from the blank were mostly more negative than the measured ones.", "threshold_shift_of_all_cells_V": {"mean": -0.544, "standard_error": 0.074, "cells": 127, "mean_from_the_stack_with_no_layer": -0.282}, "r2SCAN": {"vacuum_step_hafnia_less_silica_eV": 0.987, "slab_gap_eV": 2.491, "highest_filled_state_shares": {"O": 0.95, "Si": 0.0, "Hf": 0.04, "Tb": 0.01, "Ca": 0.0}, "lowest_empty_state_shares": {"O": 0.58, "Si": 0.4, "Hf": 0.0, "Tb": 0.0, "Ca": 0.02}, "threshold_shift_V": -2.613, "largest_force_left_eV_per_angstrom": 0.071, "dopants": {"Ca": {"effective_coordination_number": 4.42, "oxygen_bond_angstrom": 2.355, "share_of_its_oxygens_on_Si": 0.67, "share_of_its_oxygens_on_Hf": 0.33}, "Tb": {"effective_coordination_number": 5.55, "oxygen_bond_angstrom": 2.27, "share_of_its_oxygens_on_Si": 0.44, "share_of_its_oxygens_on_Hf": 0.6}}, "Si_O_Si_bridges": 41, "oxygens_on_one_Si": 13, "O_O_bonds": 0}, "structure_from_the_learned_potentials": {"cell_angstrom": [10.5, 10.5, 29.0], "elements": "O O O Si O Si Si Si O O O O O O Si O Si Si O O O O O O Si O Si O O Si Si Si O Si O O O Si Si O O O O O O O O Si O O O Si O Si O O O O O O Si O Si O Si O Si O Si O Si O O O O O O O Hf O O O O O O Hf Hf Hf O Hf O Hf O O Hf O O O O O O O O O O Hf O O Hf O O O O Hf O Hf Hf O O O O Hf O Hf O O Hf O O O Hf Hf O O Hf Hf Hf Hf O Hf Hf O O Hf O O O Tb O Ca O O O Tb Tb O O Tb Ca Tb O O Tb", "tags": "1010001111111110011110001100010101011111001110111010111000000010011100001121121121221222111112221212112112221122111122222121122111112122222122211111111111111111111", "positions_angstrom": [[6.155, 6.953, 11.549], [4.009, 0.845, 5.74], [1.435, 2.287, 11.108], [4.506, 9.771, 5.855], [3.148, 3.468, 6.208], [2.521, 4.906, 6.804], [3.01, 5.32, 9.702], [8.446, 2.952, 9.132], [6.384, 1.342, 13.876], [8.452, 4.132, 14.973], [10.1, 3.062, 12.982], [9.928, 0.638, 11.643], [1.666, 5.389, 10.422], [9.792, 8.658, 12.649], [3.232, 9.948, 16.147], [4.399, 2.02, 8.1], [7.486, 9.611, 6.047], [5.384, 1.576, 9.352], [2.684, 0.047, 10.894], [4.336, 1.995, 10.571], [7.528, 10.092, 11.972], [7.993, 0.663, 5.906], [10.472, 0.589, 6.29], [8.596, 8.468, 5.632], [6.619, 10.32, 13.353], [0.552, 4.156, 15.218], [9.773, 7.464, 6.188], [3.448, 8.718, 5.144], [9.188, 4.302, 8.318], [2.946, 1.605, 11.437], [3.411, 1.947, 6.803], [9.824, 4.274, 14.129], [0.634, 7.739, 5.299], [10.343, 2.232, 11.583], [2.069, 1.305, 7.461], [5.114, 9.554, 13.192], [2.58, 8.501, 12.532], [9.095, 9.726, 11.654], [3.918, 8.504, 13.58], [7.056, 6.628, 14.072], [2.666, 6.396, 6.096], [0.243, 10.16, 8.686], [9.212, 8.819, 10.206], [4.407, 5.596, 10.38], [4.442, 6.982, 13.49], [9.349, 5.873, 6.116], [5.757, 10.432, 9.384], [2.608, 8.967, 10.958], [1.282, 8.299, 10.133], [8.902, 1.745, 8.184], [6.796, 2.563, 9.358], [9.834, 4.478, 6.829], [3.924, 8.188, 10.394], [5.856, 6.229, 13.068], [9.285, 2.926, 10.518], [1.863, 9.152, 6.984], [10.144, 7.732, 7.765], [6.03, 9.548, 5.274], [9.42, 3.087, 6.024], [0.948, 4.583, 6.978], [9.185, 1.55, 6.584], [3.348, 5.159, 8.162], [5.118, 7.07, 10.334], [7.209, 9.273, 7.61], [2.166, 7.961, 5.87], [2.958, 9.433, 17.707], [10.428, 8.673, 9.137], [9.958, 5.763, 13.446], [1.078, 0.036, 7.346], [4.611, 9.432, 7.453], [5.838, 8.989, 8.408], [5.655, 7.423, 8.796], [3.076, 4.098, 19.522], [3.04, 7.677, 19.726], [1.702, 4.139, 23.803], [5.715, 5.566, 18.246], [8.254, 7.745, 19.404], [4.141, 0.63, 23.853], [9.636, 0.711, 18.284], [8.403, 4.151, 20.186], [1.738, 2.392, 21.847], [8.399, 2.587, 18.14], [1.701, 0.639, 23.8], [6.954, 7.633, 23.804], [0.558, 0.636, 20.075], [5.579, 4.133, 22.33], [0.331, 4.135, 22.328], [8.247, 5.882, 23.428], [8.18, 7.651, 16.501], [7.067, 2.434, 19.762], [4.721, 0.149, 16.364], [1.951, 5.888, 19.675], [5.39, 7.413, 16.538], [4.144, 4.132, 23.854], [5.579, 0.631, 22.331], [9.392, 0.635, 23.856], [0.186, 7.336, 15.988], [1.74, 9.383, 21.846], [7.926, 10.152, 17.8], [9.395, 4.134, 23.854], [0.104, 9.316, 18.233], [0.572, 7.56, 20.136], [9.71, 2.386, 22.038], [3.089, 2.095, 17.891], [3.167, 5.972, 17.806], [8.245, 9.382, 23.429], [9.715, 9.387, 22.04], [4.462, 2.382, 22.04], [7.236, 9.503, 19.715], [0.613, 4.174, 20.228], [6.989, 5.884, 21.845], [9.713, 5.884, 22.034], [5.56, 9.293, 18.499], [4.279, 3.903, 17.652], [5.799, 7.414, 20.171], [9.697, 4.102, 18.718], [8.244, 2.384, 23.431], [4.464, 9.381, 22.038], [6.99, 9.378, 21.847], [6.954, 4.136, 23.801], [1.703, 7.632, 23.797], [4.497, 0.614, 18.525], [1.74, 5.88, 21.842], [9.684, 7.469, 17.861], [0.538, 5.737, 18.104], [4.464, 5.881, 22.038], [0.328, 0.637, 22.33], [5.809, 0.665, 20.197], [3.047, 0.512, 19.903], [5.918, 4.118, 20.289], [1.689, 9.318, 19.616], [1.978, 2.345, 19.708], [9.395, 7.632, 23.85], [8.35, 0.708, 19.997], [0.331, 7.633, 22.326], [5.582, 7.631, 22.331], [2.995, 5.881, 23.426], [2.994, 2.383, 23.429], [4.144, 7.631, 23.854], [7.118, 5.789, 19.751], [2.995, 9.38, 23.428], [6.987, 2.382, 21.848], [6.951, 0.632, 23.801], [4.631, 7.379, 18.42], [3.106, 3.915, 15.974], [5.518, 4.671, 13.088], [5.751, 3.781, 16.093], [6.539, 9.199, 16.403], [2.202, 0.462, 15.527], [7.828, 2.16, 15.858], [3.296, 1.949, 12.945], [7.503, 9.53, 14.467], [0.53, 2.53, 18.261], [4.804, 2.982, 14.177], [6.898, 5.669, 16.216], [3.334, 8.689, 15.075], [9.853, 1.211, 16.341], [1.352, 2.243, 16.161], [0.465, 6.775, 11.818], [9.042, 7.695, 14.478], [5.591, 2.334, 18.306], [8.435, 5.551, 17.995], [1.74, 5.825, 16.134]]}, "structure_after_r2SCAN": {"cell_angstrom": [10.5, 10.5, 29.0], "elements": "O O O Si O Si Si Si O O O O O O Si O Si Si O O O O O O Si O Si O O Si Si Si O Si O O O Si Si O O O O O O O O Si O O O Si O Si O O O O O O Si O Si O Si O Si O Si O Si O O O O O O O Hf O O O O O O Hf Hf Hf O Hf O Hf O O Hf O O O O O O O O O O Hf O O Hf O O O O Hf O Hf Hf O O O O Hf O Hf O O Hf O O O Hf Hf O O Hf Hf Hf Hf O Hf Hf O O Hf O O O Tb O Ca O O O Tb Tb O O Tb Ca Tb O O Tb", "tags": "1010001111111110011110001100010101011111001110111010111000000010011100001121121121221222111112221212112112221122111122222121122111112122222122211111111111111111111", "positions_angstrom": [[6.297, 6.713, 11.412], [4.009, 0.845, 5.74], [1.353, 1.941, 10.905], [4.506, 9.771, 5.855], [3.148, 3.468, 6.208], [2.521, 4.906, 6.804], [3.117, 5.136, 9.726], [8.421, 2.93, 9.133], [6.25, 0.9, 13.63], [8.414, 3.594, 14.75], [10.13, 2.614, 12.89], [9.781, 0.358, 11.492], [1.797, 5.136, 10.49], [9.718, 8.322, 12.472], [3.098, 9.219, 15.905], [4.399, 2.02, 8.1], [7.486, 9.611, 6.047], [5.36, 1.537, 9.359], [2.731, -0.238, 10.789], [4.258, 1.854, 10.557], [7.402, 9.689, 11.815], [7.993, 0.663, 5.906], [10.472, 0.589, 6.29], [8.596, 8.468, 5.632], [6.526, 9.872, 13.213], [0.514, 3.594, 15.087], [9.773, 7.464, 6.188], [3.448, 8.718, 5.144], [9.188, 4.302, 8.318], [2.851, 1.325, 11.34], [3.411, 1.947, 6.803], [9.819, 3.816, 13.999], [0.634, 7.739, 5.299], [10.289, 1.914, 11.447], [2.069, 1.305, 7.461], [5.042, 9.053, 13.111], [2.481, 8.152, 12.423], [8.988, 9.424, 11.547], [3.846, 7.974, 13.404], [7.046, 6.304, 13.924], [2.666, 6.396, 6.096], [0.243, 10.16, 8.686], [9.119, 8.681, 10.048], [4.574, 5.362, 10.277], [4.4, 6.496, 13.092], [9.349, 5.873, 6.116], [5.75, 10.407, 9.38], [2.565, 8.693, 10.887], [1.225, 8.13, 10.041], [8.902, 1.745, 8.184], [6.768, 2.54, 9.348], [9.834, 4.478, 6.829], [3.86, 7.867, 10.352], [5.924, 5.863, 12.862], [9.272, 2.804, 10.491], [1.863, 9.152, 6.984], [10.144, 7.732, 7.765], [6.03, 9.548, 5.274], [9.42, 3.087, 6.024], [0.948, 4.583, 6.978], [9.185, 1.55, 6.584], [3.348, 5.159, 8.162], [5.176, 6.89, 10.283], [7.209, 9.273, 7.61], [2.166, 7.961, 5.87], [2.806, 8.724, 17.445], [10.416, 8.649, 9.106], [9.982, 5.315, 13.324], [1.078, 0.036, 7.346], [4.611, 9.432, 7.453], [5.838, 8.989, 8.408], [5.655, 7.423, 8.796], [3.06, 3.289, 19.233], [2.984, 6.897, 19.411], [1.661, 3.318, 23.478], [5.732, 4.786, 17.95], [8.202, 6.989, 19.138], [4.1, -0.191, 23.528], [9.589, -0.046, 17.944], [8.387, 3.343, 19.867], [1.696, 1.571, 21.522], [8.361, 1.828, 17.813], [1.66, -0.182, 23.475], [6.913, 6.812, 23.479], [0.525, -0.134, 19.747], [5.538, 3.312, 22.005], [0.289, 3.314, 22.003], [8.206, 5.061, 23.103], [8.167, 6.988, 16.326], [7.041, 1.645, 19.444], [4.597, -0.62, 16.096], [1.938, 5.073, 19.38], [5.304, 6.614, 16.254], [4.103, 3.311, 23.529], [5.537, -0.19, 22.006], [9.35, -0.186, 23.531], [0.214, 6.719, 15.827], [1.698, 8.562, 21.521], [7.818, 9.467, 17.488], [9.353, 3.313, 23.528], [0.024, 8.581, 17.96], [0.495, 6.741, 19.744], [9.669, 1.566, 21.713], [3.048, 1.337, 17.548], [3.182, 5.152, 17.564], [8.204, 8.561, 23.104], [9.674, 8.566, 21.715], [4.421, 1.561, 21.715], [7.207, 8.757, 19.405], [0.588, 3.361, 19.901], [6.948, 5.063, 21.52], [9.672, 5.063, 21.709], [5.484, 8.496, 18.208], [4.284, 3.137, 17.375], [5.761, 6.59, 19.873], [9.682, 3.315, 18.397], [8.203, 1.563, 23.106], [4.422, 8.56, 21.713], [6.949, 8.557, 21.522], [6.912, 3.315, 23.476], [1.662, 6.812, 23.472], [4.45, -0.154, 18.231], [1.698, 5.06, 21.516], [9.712, 6.686, 17.704], [0.56, 4.935, 17.794], [4.423, 5.06, 21.712], [0.286, -0.184, 22.005], [5.784, -0.125, 19.869], [3.015, -0.255, 19.61], [5.884, 3.309, 19.95], [1.638, 8.558, 19.314], [1.933, 1.554, 19.394], [9.354, 6.811, 23.525], [8.346, -0.071, 19.695], [0.289, 6.812, 22.0], [5.541, 6.81, 22.006], [2.953, 5.06, 23.101], [2.952, 1.562, 23.104], [4.102, 6.81, 23.529], [7.109, 4.989, 19.46], [2.954, 8.559, 23.103], [6.946, 1.561, 21.523], [6.909, -0.189, 23.476], [4.615, 6.574, 18.17], [3.167, 3.226, 15.633], [5.671, 4.29, 12.86], [5.787, 3.073, 15.842], [6.43, 8.447, 16.118], [2.083, -0.326, 15.18], [7.78, 1.474, 15.556], [3.08, 1.6, 12.874], [7.488, 9.178, 14.315], [0.501, 1.743, 17.925], [4.784, 2.599, 13.935], [6.931, 4.996, 15.959], [3.253, 7.903, 14.898], [9.824, 0.506, 16.002], [1.346, 1.546, 15.818], [0.406, 6.459, 11.708], [9.109, 7.282, 14.389], [5.56, 1.543, 17.982], [8.452, 4.814, 17.731], [1.796, 5.208, 15.868]]}, "notes_on_the_results": {"known_limit": "Where our DFT code holds a lanthanide's 4f shell in the core, it uses pslibrary's PAW files with an added f projector. That projector was set by agreement with VASP, so a repeat in VASP isn't wholly independent. "}, "run_times": ["melt and quench of 2 cells with the learned potential PET-MAD, 64 runs (163 atoms): 2,043 to 5,479 s each on 4 vCPUs (AMD EPYC, Intel Xeon).", "r²SCAN relaxation in our DFT code, 127 runs (163 atoms): 131 to 1,026 s each on 16 vCPUs (AMD EPYC, Intel Xeon).", "HSE06 single point in our DFT code, 4 runs (163 atoms): 568 to 912 s each on 16 vCPUs (AMD EPYC, Intel Xeon)."]}